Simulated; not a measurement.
{"formula": "LaNbO4", "space_group": "I4_1/a", "property": "the electronic and static permittivities, Born charges and optical vibrations at Γ", "method": {"name": "the dielectric response, starting from the crystal as relaxed in BLYP", "program": "our DFT code", "run_in": "BLYP", "as_run": ["Our DFT code calculated the response to a field and the vibrations at Γ by perturbation theory in BLYP, for the relaxed crystal."], "by_quantity": ["birefringence: BLYP, of the electrons alone, at long wavelengths; in size", "refractive index: BLYP, of the electrons alone, at long wavelengths"], "in_general": "Perturbation theory gives the electronic permittivity and, except in most magnets, the Born charges. Where it can't take the ground state's functional, another stands in. Harmonic vibrations give the ions' part. Against measurements, r²SCAN's electronic permittivity was typically 5% off (HSE06's 2%), at worst 31% high or 66% low, and the top frequency 3%. Across 120 crystals, r²SCAN's static permittivity was typically 4% off below 20, and 21% above. Our DFT code gives the electrons' response and force constants. A repeat uses VASP. Our own scripts take slopes where runs give only forces or Berry phases, impose symmetry and sum rules, find the modes, and apply Gonze and Lee's formulas."}, "notes": ["Our DFT code calculated the response to a field and the vibrations at Γ by perturbation theory in BLYP, for the relaxed crystal."], "values": {"electronic_permittivity": 4.46, "static_permittivity": 17.6, "refractive_index": 2.112, "birefringence": 0.058, "lowest_optical_vibration_at_Γ_in_cm⁻¹": 97, "highest_vibration_at_Γ_without_the_longitudinal_shift_in_cm⁻¹": 772, "highest_vibration_at_Γ_with_the_longitudinal_shift_in_cm⁻¹": 781}, "structure": {"origin_choice": 2, "cell": {"a": 5.492, "c": 11.924}, "sites": [["La", "4a", 0, 0.25, 0.125], ["Nb", "4b", 0, 0.25, 0.625], ["O", "16f", 0.1547, 0.0032, 0.7087]], "relaxed_in": "BLYP", "starting_structure": "a measured one from the Crystallography Open Database"}, "notes_on_the_results": {"notes": ["Electronic permittivity ε∞, with the ions held: 4.54 in the plane of a and b and 4.30 along c, with a mean of 4.46. Well below the gap and above the vibrations, the mean gives a refractive index of 2.112, and the birefringence is 0.058, with the lower index for a field along c.", "Born charges in e, as means over directions: La +4.63, Nb +4.87, O −2.37 (principal values −3.99, −1.86 and −1.28).", "Static permittivity, with the ions free and the cell held: 18.7 in the plane of a and b and 15.2 along c, with a mean of 17.6. Of the 13.1 that the ions add to the mean, 4.20 comes from the vibration at 139 cm⁻¹ (kinetic energy 80% O and 16% La), 2.72 from that at 163 cm⁻¹ (37% La, 35% O and 29% Nb) and 1.59 from that at 616 cm⁻¹ (75% O and 24% Nb). The lowest vibration that adds 0.1 or more is at 133 cm⁻¹ (48% La, 41% Nb and 11% O), and adds 1.35. The polar vibrations' mean frequency, weighted by what each adds and taken over inverse squares, is 171 cm⁻¹.", "Optical vibrations at Γ, without the longitudinal shift, run from 97 to 772 cm⁻¹, and number 33. The lowest one's kinetic energy is 66% Nb, 23% O and 11% La, and the highest one's 100% O. With the field that a long polar wave brings, the highest frequency in any direction is 781 cm⁻¹, and that vibration's kinetic energy is 79% O and 20% Nb."]}, "run_times": {"this_calculation": ["Our DFT code, BLYP DFPT Γ-point phonons, permittivity and Born charges with their ground state (12 atoms, 60 k-points, 60-point k-mesh for the density and further k-points of its own for the field's response): 19 s on 16 vCPUs (Intel Xeon)."]}}